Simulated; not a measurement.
{"formula": "Y3In5S12", "space_group": "P2_1/m", "property": "surface energy and band edges", "of": {"face": "(1 0 0)", "termination": "S, with S at 1.02 Å, In at 1.65 Å, S at 2.02 Å, S at 2.48 Å, 2 In at 2.80 Å, YS at 3.46 Å, S at 3.58 Å, In at 4.00 Å, S at 4.42 Å, InS at 4.81 Å, S at 5.15 Å, S at 5.26 Å, Y at 5.69 Å, S at 5.96 Å and YS at 6.25 Å beneath it as cut"}, "method": {"name": "r²SCAN on a slab", "program": "dft"}, "notes": ["The cut isn't flat, but goes round some atoms.", "The cut breaks 7.2 Y–S (2.92 to 3.07 Å) and 4.8 In–S (2.56 to 2.63 Å) bonds per nm², for the two new faces together.", "The slab is bare and stoichiometric. A learned potential (PET-OMat) chose its cut and starting positions, from which r²SCAN relaxed it, with its middle held.", "The remaining notes are on the crystal's structure and ground state.", "The gap in r²SCAN is typically 20 to 30% too narrow, by our tests."], "caution": "Some of these results are doubtful; see the notes after them.", "structure": {"cell": {"a": 10.954, "b": 3.889, "c": 21.321, "beta": 96.06}, "sites": [["Y", "2e", 0.0294, 0.25, 0.4119], ["Y", "2e", 0.7131, 0.25, 0.7149], ["Y", "2e", 0.9149, 0.25, 0.2352], ["In", "2e", 0.2396, 0.25, 0.9413], ["In", "2e", 0.3507, 0.25, 0.6666], ["In", "2e", 0.5446, 0.25, 0.1745], ["In", "2e", 0.6509, 0.25, 0.527], ["In", "2e", 0.8339, 0.25, 0.8859], ["S", "2e", 0.0602, 0.25, 0.8591], ["S", "2e", 0.1347, 0.25, 0.038], ["S", "2e", 0.1647, 0.25, 0.2106], ["S", "2e", 0.2785, 0.25, 0.3875], ["S", "2e", 0.2918, 0.25, 0.7827], ["S", "2e", 0.4215, 0.25, 0.5526], ["S", "2e", 0.4866, 0.25, 0.2903], ["S", "2e", 0.6073, 0.25, 0.8424], ["S", "2e", 0.6206, 0.25, 0.0623], ["S", "2e", 0.7989, 0.25, 0.3491], ["S", "2e", 0.8759, 0.25, 0.5087], ["S", "2e", 0.9633, 0.25, 0.6842]], "relaxed_in": "r²SCAN", "starting_structure": "a calculated one from the Materials Cloud three-dimensional crystals database, as copied in the data set Massive Atomic Diversity", "slab": {"atoms": 80, "thickness_A": 21.8, "surface_cell": {"a": 3.89, "b": 21.32, "gamma": 90.0}}}, "values": {"surface_energy_J_per_m2": null, "ionisation_energy_eV": null, "electron_affinity_eV": null}, "ground_state": {"method": "r²SCAN", "program": "dft", "energy_above_hull_meV_per_atom": 11, "magnetic_order": "none"}, "notes_on_the_results": {"notes": ["More than 3.5 Å below the face, neighbouring atoms move 0.8 Å against each other as the slab relaxes, so it may no longer be a piece of this crystal. So its figures are unreliable, and none is given as a value."], "on_the_method": {"known_error": "None applies, since it gives no value."}}, "run_times": {"this_property": ["The learned potential PET-OMat, first guess at the structure, which DFT may not use (40 atoms): 12 s on 4 vCPUs (AMD EPYC).", "The learned potential PET-OMat, screening and relaxations of candidate slabs, 4 runs: from 2.0 min (at most 128 atoms, 1 face) to 15 min (at most 128 atoms, 14 faces) on 16 vCPUs (AMD EPYC), summing to 28 min.", "r²SCAN relaxation in a fixed cell, 8 runs (cell with vacuum): from 19 s (40 atoms, 5 k-points, 7 steps) to 2.1 min (80 atoms, 12 k-points, 9 steps) on 16 vCPUs (AMD EPYC), summing to 8.4 min.", "r²SCAN single point, 13 runs: from 12 s (40 atoms, 18 k-points) to 70 s (80 atoms, 16 k-points, cell with vacuum) on 16 vCPUs (AMD EPYC), summing to 6.7 min.", "r²SCAN single point with band energies, 5 runs: from 12 s (40 atoms, 18 k-points, bands at 1 k-point) to 2.3 min (120 atoms, 6 k-points, bands at 15 k-points, cell with vacuum) on 16 vCPUs (AMD EPYC), summing to 7.7 min.", "r²SCAN single point with band energies (40 atoms, 10 k-points, bands at 1 k-point): 24 s on 4 vCPUs (AMD EPYC).", "HSE06 single point with band energies (40 atoms, 10 k-points, bands at 4 k-points): 46 s on 32 vCPUs (AMD EPYC).", "HSE06 single point, 2 runs (cell with vacuum): 1.9 min (40 atoms, 8 k-points) and 4.9 min (80 atoms, 4 k-points) on 16 vCPUs (AMD EPYC).", "Together these used 16 vCPU-hours.", "These runs were for 4 cuts of its faces together."]}}